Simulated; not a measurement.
{"formula": "Ga2Si2O7", "space_group": "C2/m", "property": "infrared spectrum", "method": {"name": "r²SCAN, from the harmonic vibrations at Γ and the Born charges", "program": "dft", "known_error": "In our tests of r²SCAN on 200 measured infrared and Raman lines of 41 crystals, half of the frequencies were within 1.6% and nine in ten within 7%, soft ones worst, but no intensity was compared with a measurement."}, "notes": ["By symmetry, the optical modes are 8Ag + 7Bg, seen in Raman spectra alone; and 6Au + 9Bu, seen in infrared spectra alone.", "Only a few kinds of bond are examined in naming a mode's motion, so it may also stretch others.", "The lines are at their harmonic, transverse frequencies. Stability away from Γ wasn't calculated. Intensities are areas, averaged over directions and for a mole of the formula as it's written. A relative one has the largest as 100, and is null where symmetry forbids the line. Brackets give the direction of the field that is absorbed. Only the main shares of the kinetic energy are given.", "The remaining notes are on the crystal's structure and ground state.", "The gap in r²SCAN is typically 20 to 30% too narrow, by our tests."], "caution": "Some of these results are doubtful; see the notes after them.", "values": {"infrared_active_lines": 15, "strongest_line_cm-1": 887, "its_intensity_km_per_mol": 1902, "total_intensity_km_per_mol": 8879, "highest_polar_longitudinal_frequency_cm-1": 1302, "lines": [{"frequency_cm-1": 97, "symmetry": "Bg", "relative_intensity": null, "raman_active": true, "kinetic_energy": "Ga 92%", "motion": "stretches Ga–O"}, {"frequency_cm-1": 97, "symmetry": "Au (∥ b)", "relative_intensity": 1, "raman_active": false, "kinetic_energy": "O 93%", "motion": "bends Si₂O₇ groups"}, {"frequency_cm-1": 97, "symmetry": "Bu (⊥ b)", "relative_intensity": 7, "raman_active": false, "kinetic_energy": "O 51%, Ga 29%, Si 20%"}, {"frequency_cm-1": 182, "symmetry": "Bu (⊥ b)", "relative_intensity": 28, "raman_active": false, "kinetic_energy": "O 70%, Ga 27%"}, {"frequency_cm-1": 189, "symmetry": "Bg", "relative_intensity": null, "raman_active": true, "kinetic_energy": "O 54%, Ga 30%, Si 16%", "motion": "turns Si₂O₇ groups"}, {"frequency_cm-1": 210, "symmetry": "Bg", "relative_intensity": null, "raman_active": true, "kinetic_energy": "Ga 54%, O 46%"}, {"frequency_cm-1": 246, "symmetry": "Ag", "relative_intensity": null, "raman_active": true, "kinetic_energy": "Ga 77%"}, {"frequency_cm-1": 260, "symmetry": "Au (∥ b)", "relative_intensity": 14, "raman_active": false, "kinetic_energy": "O 83%, Ga 17%", "motion": "bends Si₂O₇ groups"}, {"frequency_cm-1": 299, "symmetry": "Bu (⊥ b)", "relative_intensity": 41, "raman_active": false, "kinetic_energy": "O 52%, Ga 30%, Si 18%"}, {"frequency_cm-1": 357, "symmetry": "Bu (⊥ b)", "relative_intensity": 21, "raman_active": false, "kinetic_energy": "O 90%", "motion": "bends Si₂O₇ groups"}, {"frequency_cm-1": 361, "symmetry": "Ag", "relative_intensity": null, "raman_active": true, "kinetic_energy": "O 82%", "motion": "turns Si₂O₇ groups"}, {"frequency_cm-1": 376, "symmetry": "Bg", "relative_intensity": null, "raman_active": true, "kinetic_energy": "O 84%", "motion": "bends Si₂O₇ groups"}, {"frequency_cm-1": 383, "symmetry": "Ag", "relative_intensity": null, "raman_active": true, "kinetic_energy": "O 98%", "motion": "bends Si₂O₇ groups"}, {"frequency_cm-1": 388, "symmetry": "Au (∥ b)", "relative_intensity": 14, "raman_active": false, "kinetic_energy": "O 50%, Ga 32%, Si 18%", "motion": "stretches Ga–O"}, {"frequency_cm-1": 456, "symmetry": "Ag", "relative_intensity": null, "raman_active": true, "kinetic_energy": "O 83%, Si 17%", "motion": "bends Si₂O₇ groups"}, {"frequency_cm-1": 466, "symmetry": "Au (∥ b)", "relative_intensity": 9, "raman_active": false, "kinetic_energy": "O 90%", "motion": "bends Si₂O₇ groups"}, {"frequency_cm-1": 492, "symmetry": "Bu (⊥ b)", "relative_intensity": 2, "raman_active": false, "kinetic_energy": "O 53%, Si 33%", "motion": "bends Si₂O₇ groups"}, {"frequency_cm-1": 500, "symmetry": "Bg", "relative_intensity": null, "raman_active": true, "kinetic_energy": "O 64%, Si 20%, Ga 16%", "motion": "turns Si₂O₇ groups"}, {"frequency_cm-1": 510, "symmetry": "Ag", "relative_intensity": null, "raman_active": true, "kinetic_energy": "Si 57%, O 35%", "motion": "bends Si₂O₇ groups"}, {"frequency_cm-1": 511, "symmetry": "Bu (⊥ b)", "relative_intensity": 53, "raman_active": false, "kinetic_energy": "O 76%, Si 20%", "motion": "bends Si₂O₇ groups"}, {"frequency_cm-1": 549, "symmetry": "Bg", "relative_intensity": null, "raman_active": true, "kinetic_energy": "O 76%, Si 21%", "motion": "bends Si₂O₇ groups"}, {"frequency_cm-1": 605, "symmetry": "Au (∥ b)", "relative_intensity": 18, "raman_active": false, "kinetic_energy": "O 85%", "motion": "bends Si₂O₇ groups"}, {"frequency_cm-1": 715, "symmetry": "Ag", "relative_intensity": null, "raman_active": true, "kinetic_energy": "Si 62%, O 37%", "motion": "stretches Si–O symmetrically"}, {"frequency_cm-1": 843, "symmetry": "Bu (⊥ b)", "relative_intensity": 15, "raman_active": false, "kinetic_energy": "O 90%", "motion": "stretches Si–O"}, {"frequency_cm-1": 887, "symmetry": "Bu (⊥ b)", "relative_intensity": 100, "raman_active": false, "kinetic_energy": "O 60%, Si 40%", "motion": "stretches Si–O antisymmetrically"}, {"frequency_cm-1": 899, "symmetry": "Au (∥ b)", "relative_intensity": 89, "raman_active": false, "kinetic_energy": "O 63%, Si 37%", "motion": "stretches Si–O antisymmetrically"}, {"frequency_cm-1": 953, "symmetry": "Ag", "relative_intensity": null, "raman_active": true, "kinetic_energy": "O 75%, Si 25%", "motion": "stretches Si–O"}, {"frequency_cm-1": 974, "symmetry": "Ag", "relative_intensity": null, "raman_active": true, "kinetic_energy": "O 77%, Si 23%", "motion": "stretches Si–O"}, {"frequency_cm-1": 986, "symmetry": "Bg", "relative_intensity": null, "raman_active": true, "kinetic_energy": "O 68%, Si 32%", "motion": "stretches Si–O antisymmetrically"}, {"frequency_cm-1": 1234, "symmetry": "Bu (⊥ b)", "relative_intensity": 55, "raman_active": false, "kinetic_energy": "O 85%", "motion": "stretches Si–O antisymmetrically"}]}, "structure": {"cell": {"a": 6.279, "b": 8.074, "c": 4.669, "beta": 105.13}, "sites": [["Ga", "4g", 0, 0.3111, 0], ["Si", "4i", 0.2248, 0, 0.4043], ["O", "2c", 0, 0, 0.5], ["O", "4i", 0.4077, 0, 0.7284], ["O", "8j", 0.2305, 0.1667, 0.2092]], "relaxed_in": "r²SCAN", "starting_structure": "a calculated one from the Alexandria database"}, "ground_state": {"method": "r²SCAN", "program": "dft", "energy_above_hull_meV_per_atom": 60, "magnetic_order": "none"}, "notes_on_the_results": {"notes": ["The second strongest line, at 899 cm⁻¹, is 89% as strong as the strongest, so a small error could make them change places.", "The Born charges, as means over directions and each element's atoms, are 3.29 for Ga, 3.55 for Si and −1.96 for O. A line's dipole needn't follow from the mean Born charges, since their principal values run from −3.31 to −1.21 for O.", "The remaining notes are on the crystal's structure and ground state.", "Another structure of this formula, one from Alexandria in space group P2_1/c, lies 28 meV per atom below the crystal."]}, "run_times": {"this_property": ["r²SCAN DFPT Γ-point phonons, permittivity and Born charges with their ground state (11 atoms, 80 k-points, further k-points of its own for the field's response): 20 s on 16 vCPUs (AMD EPYC)."]}}